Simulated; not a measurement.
{"formula": "Th2S5", "space_group": "Pbcn", "property": "relaxed structure and formation energy", "method": {"name": "r²SCAN", "program": "our DFT code", "known_error": "On compounds other than oxides and halides in our tests, it missed measured formation enthalpies by 0.06 eV per atom and volumes by 1.6% on average. Its competing phases and elements may have used any of our builds. Put on one zero, their energies agreed within 0.13 meV per atom in nine of ten, but about one magnetic run in fifty ended in another state."}, "notes": ["A learned potential took the relaxation's first steps, and DFT finished it. No distortion of lower symmetry was looked for, except any that an order of spins or orbitals brings, so the crystal may be unstable against one.", "The values with spin–orbit coupling rest on a further run, with no atom moved. All the others leave it out. In our tests on ThN and ThTe, the coupling raised the formation energy by 0.01 eV per atom in our DFT code, but by 0.06 and 0.03 in VASP.", "The hull is built from a list of measured and predicted phases of these elements, in the same method. Most of those were relaxed by a learned potential and then loosely by DFT, which in a few left the potential's cell as it was.", "In our tests the cohesive energies of Th to Cm missed by up to 1 eV per atom.", "A label such as S1 counts that element's sites, in the structure's order.", "The formation energy is relative to fcc Th and orthorhombic S₈.", "Our list of phases has no other structure of this formula, so none was compared.", "Thorium has no stable isotope, so this crystal is radioactive.", "The gap in r²SCAN is typically 20 to 30% too narrow, by our tests."], "values": {"formation_energy_eV_per_atom": -2.005, "energy_above_hull_meV_per_atom": 0, "cohesive_energy_eV_per_atom": 5.81, "band_gap_eV": 2.1, "gap_is_direct": false, "least_direct_gap_eV": 2.15, "density_g_per_cm3": 6.9, "volume_Å3_per_atom": 21.46, "magnetic_order": "none", "formation_energy_with_spin_orbit_eV_per_atom": -2.001, "band_gap_with_spin_orbit_eV": 2.12, "least_direct_gap_with_spin_orbit_eV": 2.17, "dimensions_of_bonding": 3, "is_polar": false, "nearest_neighbours_Å": {"S–S": 2.14, "Th–S": 2.88}, "neighbours": {"Th": "10 S at 2.88 to 3.16 Å", "S1": "4 Th (2 at 2.91 and 2 at 2.93 Å)", "S2": "1 S at 2.14 Å and 4 Th at 2.96 to 3.16 Å", "S3": "1 S at 2.85 Å and 4 Th (2 at 2.88, 1 at 2.94 and 1 at 2.95 Å)"}, "lowest_mixture_of_other_formulas": [{"formula": "ThS3", "space_group": "P2_1/m", "share_of_atoms": 0.571, "formation_energy_eV_per_atom": -1.747, "structure_is_by_analogy": true}, {"formula": "ThS2", "space_group": "Fm-3m", "share_of_atoms": 0.429, "formation_energy_eV_per_atom": -2.315, "structure_is_from": "Alexandria"}], "energy_above_that_mixture_meV_per_atom": -15}, "measured": ["Measured: density 6.99 g/cm³ (orthorhombic, single crystal, X-ray density)."], "structure": {"cell": {"a": 7.646, "b": 10.226, "c": 7.686}, "sites": [["Th", "8d", 0.2325, 0.1461, 0.0203], ["S", "4c", 0, 0.7517, 0.25], ["S", "8d", 0.0978, 0.3986, 0.1506], ["S", "8d", 0.1381, 0.1082, 0.389]], "relaxed_in": "r²SCAN", "before_relaxation": {"source": "a calculated one from the Materials Project", "space_group": "Pbcn", "cell": {"a": 7.647, "b": 10.226, "c": 7.684}, "sites": [["Th", "8d", 0.2322, 0.146, 0.0202], ["S", "4c", 0, 0.7515, 0.25], ["S", "8d", 0.0976, 0.3983, 0.1511], ["S", "8d", 0.1381, 0.1082, 0.389]]}}, "notes_on_the_results": {"notes": ["Through its 10 S, Th shares faces with 4 Th, edges with 8 Th, and corners with 2 Th.", "The ThS₂ in the mixture lies 13 meV per atom below a measured form, which is in space group Pnma (COD 7222862).", "The relaxed crystal is itself among the listed phases, one from the Materials Project, and the Materials Project or the COD lists a sample in its space group.", "No moments survive from a start with parallel spins.", "The band gap is indirect, from a point near k = (0.42, 0.5, 0.08) to the zone-boundary point k = (0, 0, 0.5). The least direct gap lies at a point near k = (0.32, 0.5, 0.19). Here k is in the reciprocal axes of the conventional cell."]}, "run_times": {"relaxation_and_ground_state": ["Our DFT code, r²SCAN single point, 2 runs (28 atoms): 14 s (3×3×3 k-mesh, spin-polarised) and 14 s (72 k-points) on 16 vCPUs (AMD EPYC).", "Our DFT code, r²SCAN single point (28 atoms, 18 k-points): 19 s on 4 vCPUs (AMD EPYC).", "Our DFT code, r²SCAN relaxation (28 atoms, 3×3×3 k-mesh, 8 steps): 18 s on 16 vCPUs (AMD EPYC).", "Our DFT code, r²SCAN single point with band energies, 6 runs (28 atoms, 3×3×3 k-mesh): from 11 s (bands at 8 k-points) to 21 s (bands at 44 k-points) on 16 vCPUs (AMD EPYC), summing to 97 s.", "Our DFT code, r²SCAN+SOC single point with band energies (28 atoms, 18 k-points, bands at 15 k-points): 47 s on 16 vCPUs (AMD EPYC).", "Together these used 52 vCPU-minutes."]}}